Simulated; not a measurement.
{"formula": "Zr3TiAs2P2", "space_group": "P3m1", "property": "optical response and colour of a metal", "method": {"name": "r²SCAN", "program": "dft", "known_error": "In our tests on 21 metals, its reflectance near 633 nm missed the measured one by 4 percentage points in the median, but by 19 to 28 in copper, TiN and AuAl₂, and in an earlier test by 38 in VN."}, "notes": ["The spectrum is that of independent particles, without local fields or spin–orbit coupling. The free electrons' damping isn't calculated, but taken as 0.1 eV. The transitions between bands are smeared by 0.1 eV, and their lifetimes, which would smooth peaks and dips, are left out.", "A reflectance is a flat surface's at normal incidence, and the colour is that of its mirror reflection in daylight. They and ε are means over polarisations. The film is free-standing and has that mean ε, and the sunlight is AM1.5G. The sphere is far smaller than the wavelength, and a value for a range is a mean over photon energy.", "The lowest plasmon is taken as the first energy at which ε₁ rises through zero with an ε₂ under 2, or under 5 if that zero is sharp. The strongest peak of energy loss can lie far higher. Over 8 eV ε₁ often grazes zero, so the plasmon can be many eV wide, and another zero could have counted. Its energy hasn't been tested against measurement."], "values": {"unscreened_plasma_energy_of_free_electrons_eV": 2.77, "least_unscreened_plasma_energy_over_polarisations_eV": 2.03, "polarisation_of_plasmon_and_onset": "across c", "lowest_plasmon_eV": 18.9, "interband_onset_eV": null, "reflectance_percent": {"450 nm": 44, "550 nm": 48, "633 nm": 50, "650 nm": 50}, "permittivity_at_633_nm": {"ε1": 3.2, "ε2": 20}, "interband_ε2": {"0.5 eV": 50, "0.75 eV": 42, "1 eV": 35, "1.25 eV": 28, "1.5 eV": 22, "2 eV": 20, "3 eV": 13, "5 eV": 9.0}, "colour_CIELAB": {"L*": 75, "a*": 0, "b*": 4, "C*": 4}, "sunlight_absorbed_by_an_opaque_piece_percent": 46, "daylight_through_a_10_nm_film_percent": 26, "width_of_hyperbolic_range_eV": 0.0, "absorption_of_a_small_sphere_in_water_um2_per_um3": {"400 to 700 nm": 14, "700 to 1350 nm": 5.8}, "mean_interband_ε2_from_800_to_2500_nm": 35}, "structure": {"cell": {"a": 3.711, "c": 12.516}, "sites": [["Zr", "1a", 0, 0, 0], ["Zr", "1a", 0, 0, 0.2829], ["Zr", "1b", "1/3", "2/3", 0.5139], ["Ti", "1b", "1/3", "2/3", 0.784], ["As", "1a", 0, 0, 0.6559], ["As", "1b", "1/3", "2/3", 0.1412], ["P", "1c", "2/3", "1/3", 0.3984], ["P", "1c", "2/3", "1/3", 0.8827]], "relaxed_in": "r²SCAN", "starting_structure": "a calculated one from the Open Quantum Materials Database"}, "ground_state": {"method": "r²SCAN", "program": "dft", "energy_above_hull_meV_per_atom": 11, "magnetic_order": "none"}, "notes_on_the_results": {"notes": ["The free electrons' plasma energy is 2.77 eV (3.1 across c and 2.0 along c). The plasmon is given for light polarised across c, where the crystal conducts best. That polarisation's ε₁ first rises through zero at 1.60 eV, but with an ε₂ of 16 that is too damped to count as a plasmon. The lowest zero that is sharp, or has little loss, is the plasmon at 18.90 eV.", "For light polarised across c, the ε₂ of the transitions between bands is already over 1 at 0.3 eV, the lowest energy that is looked at, so no onset is given. A clear window, in which it stays under 1 just above the plasmon, is looked for only where the plasmon lies under 5 eV.", "At 633 nm, by axis, ε is 2.5 + 14i across c and 4.7 + 32i along c. Depending on the polarisation, it reflects 45% across c and 59% along c, a contrast of 14 points.", "The absorption of a small sphere of it in water has no strong, clear peak between 0.5 and 5 eV, but rises to 52 μm² per μm³ by 5 eV. The sphere's plasmon needs ε₁ near −3.5 and a small ε₂.", "From 2.06 eV to 3.37 eV, ε₁ is negative for one polarisation and positive for another, and that is the widest of several such stretches. But to count as hyperbolic it has to be larger in size than ε₂ in both, and no such range is 0.05 eV wide. Within that stretch it comes nearest at 2.64 eV, where ε is 5.3 + 11i across c and −5.9 + 16i along c."]}, "run_times": {"this_property": ["r²SCAN single point with independent-particle optics (8 atoms, 576 k-points, 110 bands, k·p interpolation between the k-points): 62 s on 4 vCPUs (AMD EPYC)."]}}